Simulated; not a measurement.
{"series": "H that leaves one passivated site, to end on a nearby anion (at H111, a dangling bond on Si, backed by two Si and one O) in a stack of SiO₂ on strained Si₀.₇₅Ge₀.₂₅(001), by the charge", "what_changes": "the charge", "about": "These values are gathered from the members' own records, and the series may have further members that aren't given here. A pair of members is compared in the methods that have both. The methods disagree on it if two put it in opposite orders, each by more than any stated margin, and it's otherwise too close to tell if one is within that margin. Signs are counted likewise. A percentage is null where the mean size is within the margin. Agreement between methods doesn't show that they're right.", "quantities": [{"quantity": "the reverse barrier, in eV", "methods_and_checks": [{"for": ["no added charge"], "about": "Plane-wave PAW DFT, with waves that fade out about a cutoff of 510 eV and end at 561, the one k-point (¼, ¼, ¼) and 0.01 eV of Gaussian smearing. A learned potential proposed each route, and r²SCAN and HSE06 each relaxed its ends and its elastic band, unless a member's note says otherwise. The other hybrids are single points on HSE06's path, and the other functionals on r²SCAN's. Each member has its own lowest route, so the partner atoms can differ, as well as what the series changes. A route has a start and an end. Each is this route's own local minimum, with the reactants or the products side by side, and their lowest form can lie well under it. Against 10 measured activation energies of H₂'s reaction with dangling bonds and of the H's loss, with zero-point terms, HSE06 was 0.35 eV off on average (16% of their size). That missed our marks, but beat predicting no change between like cases. The others' mean misses were: HISS 0.36 eV (17%), r²SCAN 0.39 eV (18%). At the Si and Ge of a channel, its barriers counted from H₂ in the gas were on average 0.33 eV too low (21%), and its energies to free an H atom 0.48 eV too high (18%). Some of the measured barriers count from H₂ dissolved in the oxide, which could move that first error by 0.1 eV (6%) either way. Those are all in Si, SiGe, SiC or SiO₂, and no other material's, passivant's or step's energy was checked. On SiO₂ on strained Si₀.₇₅Ge₀.₂₅(001): The disorder of so small a cell leaves a built-in field of about 0.5 V/nm in the film, in HSE06, which shifts its levels with depth. The alloy's order has two planes of pure Si and two of half Ge in turn, which a trend with depth will follow. The three planes beside interface 2 have no Ge."}, {"for": ["+1"], "about": "Plane-wave PAW DFT, with waves that fade out about a cutoff of 510 eV and end at 561, the one k-point (¼, ¼, ¼) and 0.01 eV of Gaussian smearing. A learned potential proposed each route, and r²SCAN and HSE06 each relaxed its ends and its elastic band, unless a member's note says otherwise. The other hybrids are single points on HSE06's path, and the other functionals on r²SCAN's. Each member has its own lowest route, so the partner atoms can differ, as well as what the series changes. A route has a start and an end. Each is this route's own local minimum, with the reactants or the products side by side, and their lowest form can lie well under it. Against 10 measured activation energies of H₂'s reaction with dangling bonds and of the H's loss, with zero-point terms, HSE06 was 0.35 eV off on average (16% of their size). That missed our marks, but beat predicting no change between like cases. The others' mean misses were: HISS 0.36 eV (17%), r²SCAN 0.39 eV (18%). At the Si and Ge of a channel, its barriers counted from H₂ in the gas were on average 0.33 eV too low (21%), and its energies to free an H atom 0.48 eV too high (18%). Some of the measured barriers count from H₂ dissolved in the oxide, which could move that first error by 0.1 eV (6%) either way. Those are all in Si, SiGe, SiC or SiO₂, and no other material's, passivant's or step's energy was checked. On SiO₂ on strained Si₀.₇₅Ge₀.₂₅(001): The disorder of so small a cell leaves a built-in field of about 0.5 V/nm in the film, in HSE06, which shifts its levels with depth. The alloy's order has two planes of pure Si and two of half Ge in turn, which a trend with depth will follow. The three planes beside interface 2 have no Ge."}], "members": [{"member": "no added charge", "note": "It breaks Si1–H209. It forms O154–H209.", "HSE06": 0.7, "HISS": 0.75, "r²SCAN": 0.58, "RPBE": 0.59}, {"member": "+1", "note": "It breaks Si1–H209. It forms O187–H209. In r²SCAN the end lies under 0.03 eV below the top, and so is hardly a minimum.", "HSE06": 0.03, "HISS": 0.12, "r²SCAN": 0.0}], "agreement": {"margin": 0.05, "all methods": {"on_each_member's_sign": {"agree": 1, "disagree": 0, "too_close_to_tell": 1}, "on_each_pair's_order": {"agree": 1, "disagree": 0}}, "HISS against HSE06": {"on_each_member's_sign": {"agree": 1, "disagree": 0, "too_close_to_tell": 1}, "on_each_pair's_order": {"agree": 1, "disagree": 0}, "mean_difference": 0.07, "mean_absolute_difference_as_percent_of_the_mean_size": 19.2, "mean_absolute_difference_in_changes_between_members_as_percent_of_their_mean_size": 6.0}, "r²SCAN against HSE06": {"on_each_member's_sign": {"agree": 1, "disagree": 0, "too_close_to_tell": 1}, "on_each_pair's_order": {"agree": 1, "disagree": 0}, "mean_difference": -0.075, "mean_absolute_difference_as_percent_of_the_mean_size": 20.5, "mean_absolute_difference_in_changes_between_members_as_percent_of_their_mean_size": 13.4}}}, {"quantity": "the top's height over the separated reactants, with the site neutral, any molecule in the gas and any carrier at the band edge of Si₀.₇₅Ge₀.₂₅, in eV", "methods_and_checks": [{"for": ["no added charge"], "about": "Plane-wave PAW DFT, with waves that fade out about a cutoff of 510 eV and end at 561, the one k-point (¼, ¼, ¼) and 0.01 eV of Gaussian smearing. A learned potential proposed each route, and r²SCAN and HSE06 each relaxed its ends and its elastic band, unless a member's note says otherwise. The other hybrids are single points on HSE06's path, and the other functionals on r²SCAN's. Each member has its own lowest route, so the partner atoms can differ, as well as what the series changes. A route has a start and an end. Each is this route's own local minimum, with the reactants or the products side by side, and their lowest form can lie well under it. Against 10 measured activation energies of H₂'s reaction with dangling bonds and of the H's loss, with zero-point terms, HSE06 was 0.35 eV off on average (16% of their size). That missed our marks, but beat predicting no change between like cases. The others' mean misses were: HISS 0.36 eV (17%), r²SCAN 0.39 eV (18%). At the Si and Ge of a channel, its barriers counted from H₂ in the gas were on average 0.33 eV too low (21%), and its energies to free an H atom 0.48 eV too high (18%). Some of the measured barriers count from H₂ dissolved in the oxide, which could move that first error by 0.1 eV (6%) either way. Those are all in Si, SiGe, SiC or SiO₂, and no other material's, passivant's or step's energy was checked. On SiO₂ on strained Si₀.₇₅Ge₀.₂₅(001): The disorder of so small a cell leaves a built-in field of about 0.5 V/nm in the film, in HSE06, which shifts its levels with depth. The alloy's order has two planes of pure Si and two of half Ge in turn, which a trend with depth will follow. The three planes beside interface 2 have no Ge."}, {"for": ["+1"], "about": "Plane-wave PAW DFT, with waves that fade out about a cutoff of 510 eV and end at 561, the one k-point (¼, ¼, ¼) and 0.01 eV of Gaussian smearing. A learned potential proposed each route, and r²SCAN and HSE06 each relaxed its ends and its elastic band, unless a member's note says otherwise. The other hybrids are single points on HSE06's path, and the other functionals on r²SCAN's. Each member has its own lowest route, so the partner atoms can differ, as well as what the series changes. A route has a start and an end. Each is this route's own local minimum, with the reactants or the products side by side, and their lowest form can lie well under it. Against 10 measured activation energies of H₂'s reaction with dangling bonds and of the H's loss, with zero-point terms, HSE06 was 0.35 eV off on average (16% of their size). That missed our marks, but beat predicting no change between like cases. The others' mean misses were: HISS 0.36 eV (17%), r²SCAN 0.39 eV (18%). At the Si and Ge of a channel, its barriers counted from H₂ in the gas were on average 0.33 eV too low (21%), and its energies to free an H atom 0.48 eV too high (18%). Some of the measured barriers count from H₂ dissolved in the oxide, which could move that first error by 0.1 eV (6%) either way. Those are all in Si, SiGe, SiC or SiO₂, and no other material's, passivant's or step's energy was checked. On SiO₂ on strained Si₀.₇₅Ge₀.₂₅(001): The disorder of so small a cell leaves a built-in field of about 0.5 V/nm in the film, in HSE06, which shifts its levels with depth. The alloy's order has two planes of pure Si and two of half Ge in turn, which a trend with depth will follow. The three planes beside interface 2 have no Ge."}], "members": [{"member": "no added charge", "note": "It breaks Si1–H209. It forms O154–H209.", "HSE06": 3.23, "HISS": 3.5, "r²SCAN": 3.21, "RPBE": 2.98}, {"member": "+1", "note": "It breaks Si1–H209. It forms O187–H209. In r²SCAN the end lies under 0.03 eV below the top, and so is hardly a minimum.", "HSE06": 1.95, "HISS": 1.99, "r²SCAN": 2.13}], "agreement": {"margin": 0.05, "all methods": {"on_each_member's_sign": {"agree": 2, "disagree": 0}, "on_each_pair's_order": {"agree": 1, "disagree": 0}}, "HISS against HSE06": {"on_each_member's_sign": {"agree": 2, "disagree": 0}, "on_each_pair's_order": {"agree": 1, "disagree": 0}, "mean_difference": 0.155, "mean_absolute_difference_as_percent_of_the_mean_size": 6.0, "mean_absolute_difference_in_changes_between_members_as_percent_of_their_mean_size": 18.0}, "r²SCAN against HSE06": {"on_each_member's_sign": {"agree": 2, "disagree": 0}, "on_each_pair's_order": {"agree": 1, "disagree": 0}, "mean_difference": 0.08, "mean_absolute_difference_as_percent_of_the_mean_size": 3.9, "mean_absolute_difference_in_changes_between_members_as_percent_of_their_mean_size": 15.6}}}]}